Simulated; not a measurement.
{"formula": "KVO2(SO4)", "space_group": "P2_12_12_1", "property": "spin–orbit splittings at the band edges", "method": {"name": "r²SCAN with spin–orbit coupling", "program": "dft", "known_error": "In our tests on 11 semiconductors with no atom heavier than tellurium, r²SCAN's split-off energies were typically 5% under the measured ones (in Carrier and Wei, arXiv:cond-mat/0403409), while its gaps are usually too narrow, and its spin splittings have had only one test against measurement (Sakano et al., arXiv:1205.3005)."}, "notes": ["The bands, and so the gap, were made self-consistent with spin–orbit coupling, with no atom moved.", "Coordinates of k are in the reciprocal axes of the conventional cell.", "The remaining notes are on the crystal's structure and ground state.", "In our tests on thirteen oxides of pentavalent V, the gap in r²SCAN was from 13% narrower than the measured one to 30% wider, and more often wider."], "values": {"r²SCAN_gap_without_the_coupling_eV": 2.04, "r²SCAN_gap_with_the_coupling_eV": 2.04, "valence_top_at": "near k = (0, 0.08, 0)", "conduction_bottom_at": "zone-boundary point k = (0, 0.5, 0.5)", "valence_spin_splitting_meV": 3, "valence_spin_splitting_coefficient_α_eV_Å": "under 0.05", "conduction_spin_splitting_meV": 0}, "structure": {"cell": {"a": 5.437, "b": 8.322, "c": 11.09}, "sites": [["K", "4a", 0.0286, 0.1911, 0.1388], ["V", "4a", 0.034, 0.6545, 0.9382], ["S", "4a", 0.0343, 0.0509, 0.7892], ["O", "4a", 0.0103, 0.9897, 0.4935], ["O", "4a", 0.0124, 0.1484, 0.8964], ["O", "4a", 0.1138, 0.8869, 0.8105], ["O", "4a", 0.1639, 0.2895, 0.49], ["O", "4a", 0.2, 0.5576, 0.7852], ["O", "4a", 0.2111, 0.1268, 0.6984]], "relaxed_in": "r²SCAN", "starting_structure": "a calculated one from the Materials Project"}, "ground_state": {"method": "r²SCAN", "program": "dft", "energy_above_hull_meV_per_atom": 0, "magnetic_order": "none"}, "notes_on_the_results": {"notes": ["Without the coupling, neither edge is a threefold level that lies clear of the other bands, so no split-off energy is given.", "Spins at the valence edge: the band's two branches lie 3.3 meV apart. The edge lies 0.063 Å⁻¹ from Γ, where time reversal makes them meet, and under 1 meV higher than the band there. Near Γ they have no splitting that is linear in k, or one with a coefficient under 0.05 eV Å. The fit gives about 0.027, which is too small to be resolved here.", "Spins at the conduction edge: the band's two branches lie within 1 meV of each other. At the zone-boundary point k = (0, 0.5, 0.5) the level is fourfold, or nearly, so no one linear coefficient describes it."]}, "run_times": {"this_property": ["r²SCAN+SOC single point with band energies (36 atoms, 24 k-points, with a search for the band edges over many further k-points): 3.0 min on 16 vCPUs (AMD EPYC)."]}}